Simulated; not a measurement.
{"series": "TaCp(CO)4* + H* → Ta(CO)4* + CpH* (CpH is cyclopentadiene, C5H6) (Cp is cyclopentadienyl, C5H5), on the clean faces of conductors", "what_changes": "the face", "about": "These values are gathered from the members' own records, and the series may have further members that aren't given here. A pair of members is compared in the methods that have both. The methods disagree on it if two put it in opposite orders, each by more than any stated margin, and it's otherwise too close to tell if one is within that margin. Signs are counted likewise. A percentage is null where the mean size is within the margin. Agreement between methods doesn't show that they're right.", "quantities": [{"quantity": "the reaction's energy, in eV", "methods_and_checks": ["Plane-wave PAW DFT. rev-vdW-DF2 made the structures and vibrations, from starts that learned potentials proposed, and r²SCAN+rVV10, optB88-vdW and RPBE are single points on those structures. optB88-vdW is close kin to rev-vdW-DF2, so their agreement shows little, and RPBE has no dispersion, so it binds large fragments too weakly. A star marks what is adsorbed. Each fragment is alone in its cell on a clean face, where a film that grows is crowded and rough. Energies are electronic, with no zero-point energy unless they say so. Against 9 binding energies of H, O and small molecules on Ru, Rh and Ir, derived from measurements, the mean absolute error was 0.33 eV (29% of the mean size) in rev-vdW-DF2, 0.49 (43%) in r²SCAN+rVV10, 0.33 (29%) in optB88-vdW and 0.29 (25%) in RPBE. In rev-vdW-DF2, all of them were too strong. RPBE's error is mostly that of NH₃ and two alkanes, which it binds too weakly or not at all. In rev-vdW-DF2, 7 differences between them of over 0.2 eV (0.61 on average) were 25% off, and 100% had the right sign. So rev-vdW-DF2 missed our pass mark (0.2 eV and 25%, with differences under 50% off and 85% right in sign). Trends between faces are barely tested. No measured case had a halogen, a precursor or a large ligand, or was on Mo or a compound. In all 26 whole reactions that were checked against tabulated enthalpies (of metal halides, carbonyls and RuO₄), all four methods put the way from the gaseous precursor to the film too far uphill, by a mean 1.6 to 1.9 eV a molecule (47% to 57% of the mean size). Their spread doesn't show this error, and how it's shared among the steps is unknown."], "members": [{"member": "Al₃Ta(110)", "rev-vdW-DF2": -0.98, "r²SCAN+rVV10": -0.92, "optB88-vdW": -0.95, "RPBE": -1.32}, {"member": "TaSi₂(10-12)", "note": "TaCp(CO)4* moves an atom of the slab by 1.08 Å, so it doesn't simply lie on the face as that was cut. Ta(CO)4* moves an atom of the slab by 1.29 Å, so it doesn't simply lie on the face as that was cut.", "rev-vdW-DF2": -0.75, "r²SCAN+rVV10": -0.72, "optB88-vdW": -0.61, "RPBE": -0.98}, {"member": "ε-TaN(10-11)", "rev-vdW-DF2": -1.39, "r²SCAN+rVV10": -1.45, "optB88-vdW": -1.23, "RPBE": -1.18}], "agreement": {"margin": 0.05, "all methods but RPBE": {"on_each_member's_sign": {"agree": 3, "disagree": 0}, "on_each_pair's_order": {"agree": 3, "disagree": 0}}, "all methods": {"on_each_member's_sign": {"agree": 3, "disagree": 0}, "on_each_pair's_order": {"agree": 2, "disagree": 1}}, "r²SCAN+rVV10 against rev-vdW-DF2": {"on_each_member's_sign": {"agree": 3, "disagree": 0}, "on_each_pair's_order": {"agree": 3, "disagree": 0}, "mean_difference": 0.01, "mean_absolute_difference_as_percent_of_the_mean_size": 4.8, "mean_absolute_difference_in_changes_between_members_as_percent_of_their_mean_size": 18.8}, "optB88-vdW against rev-vdW-DF2": {"on_each_member's_sign": {"agree": 3, "disagree": 0}, "on_each_pair's_order": {"agree": 3, "disagree": 0}, "mean_difference": 0.11, "mean_absolute_difference_as_percent_of_the_mean_size": 10.6, "mean_absolute_difference_in_changes_between_members_as_percent_of_their_mean_size": 20.3}, "RPBE against rev-vdW-DF2": {"on_each_member's_sign": {"agree": 3, "disagree": 0}, "on_each_pair's_order": {"agree": 2, "disagree": 1}, "mean_difference": -0.12, "mean_absolute_difference_as_percent_of_the_mean_size": 25.0, "mean_absolute_difference_in_changes_between_members_as_percent_of_their_mean_size": 85.9}}}, {"quantity": "the barrier, as the rise from the reactants to the highest of them, the top and the products, in eV", "methods_and_checks": ["Plane-wave PAW DFT. rev-vdW-DF2 made the structures and vibrations, from starts that learned potentials proposed, and r²SCAN+rVV10, optB88-vdW and RPBE are single points on those structures. optB88-vdW is close kin to rev-vdW-DF2, so their agreement shows little, and RPBE has no dispersion, so it binds large fragments too weakly. A star marks what is adsorbed. Each fragment is alone in its cell on a clean face, where a film that grows is crowded and rough. Energies are electronic, with no zero-point energy unless they say so. Against 15 barriers of small molecules on Ru, Rh, Ir and NiAl, derived from measurements (three are those of functionals that match molecular beams, one of them RPBE), the mean absolute error was 0.41 eV (46% of the mean size) in rev-vdW-DF2, 0.50 (55%) in r²SCAN+rVV10, 0.35 (39%) in optB88-vdW and 0.16 (18%) in RPBE. On average rev-vdW-DF2 put the 7 from the gas 0.56 eV (77%) too low, the 5 splittings on the surface 0.29 eV (31%) too low and the 3 recombinations 0.28 eV (22%) too high. In rev-vdW-DF2, 29 differences between them of over 0.2 eV (0.87 on average) were 58% off, and 86% had the right sign. So rev-vdW-DF2 missed our pass mark (0.2 eV and 25%, with differences under 50% off and 85% right in sign). RPBE met it. Trends between faces are barely tested. No measured case had a halogen, a precursor or a large ligand, or was on Mo or a silicide. In all 26 whole reactions that were checked against tabulated enthalpies (of metal halides, carbonyls and RuO₄), all four methods put the way from the gaseous precursor to the film too far uphill, by a mean 1.6 to 1.9 eV a molecule (47% to 57% of the mean size). Their spread doesn't show this error, and how it's shared among the steps is unknown."], "members": [{"member": "Al₃Ta(110)", "note": "On the lowest proposed path DFT couldn't converge this step's saddle, so the barrier is only an estimate, which may be too high or too low. The top moves an atom of the slab by 0.87 Å, so it doesn't simply lie on the face as that was cut.", "r²SCAN+rVV10": 2.17, "optB88-vdW": 1.9, "RPBE": 1.94}, {"member": "TaSi₂(10-12)", "note": "The reactants are still whole on both sides of this saddle, so it only changes how they're bound. TaCp(CO)4* moves an atom of the slab by 1.08 Å, so it doesn't simply lie on the face as that was cut. Ta(CO)4* moves an atom of the slab by 1.29 Å, so it doesn't simply lie on the face as that was cut. ", "r²SCAN+rVV10": 1.78, "optB88-vdW": 1.57, "RPBE": 1.36}, {"member": "ε-TaN(10-11)", "note": "On the lowest proposed path DFT couldn't converge this step's saddle, so the barrier is only an estimate, which may be too high or too low.", "r²SCAN+rVV10": 0.95, "optB88-vdW": 0.8, "RPBE": 0.57}]}]}